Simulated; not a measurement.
{"formula": "ScAg4Zn5", "space_group": "P4/mmm", "property": "magnetic moments under pressure", "method": {"name": "r²SCAN, from cells of slightly less and more volume with the shape and atoms relaxed, at 0 K", "program": "dft", "known_error": "In our tests of r²SCAN on three strongly magnetic metals, the net moment's fall with pressure was within 12% of the measured one in two of them, but three times too small in YFe₂, and in 29 crystals whose d ln m/d ln V was 1 or more, another meta-GGA found no magnetic order in half, and typically differed by a factor of two in the rest."}, "caution": "The crystal's structure or ground state is in some doubt; see the notes after the results.", "structure": {"cell": {"a": 3.143, "c": 16.274}, "sites": [["Sc", "1a", 0, 0, 0], ["Ag", "2g", 0, 0, 0.2104], ["Ag", "2g", 0, 0, 0.4035], ["Zn", "1d", 0.5, 0.5, 0.5], ["Zn", "2h", 0.5, 0.5, 0.1148], ["Zn", "2h", 0.5, 0.5, 0.3065]], "relaxed_in": "r²SCAN", "starting_structure": "a calculated one from the Alexandria database"}, "values": {"log_moment_slope_with_log_volume": null, "hydrostatic_bulk_modulus_GPa": 99.2}, "ground_state": {"method": "r²SCAN", "program": "dft", "energy_above_hull_meV_per_atom": 64, "magnetic_order": "antiferromagnetic", "kind_of_order_is_decided_in_this_method": false}, "notes_on_the_results": {"notes": ["With 2% less and more volume (steps of 0.02 in ln V), and the shape and atoms relaxed, in the same magnetic order, the pressure changes by +2.09 and −1.88 GPa, which is a bulk modulus of 99.2 GPa. Each 1% of volume changes a by 0.39% and c by 0.23%.", "The moments are too weak for a slope, at 0.024 μB per atom. From the squeezed cell to the stretched one, the integral of the spin density's size is 0.021, 0.024 and 0.027 μB per atom.", "The remaining notes are on the crystal's structure and ground state.", "The magnetic order is undecided, since the lowest states are too close to rank with confidence. DFT often gives a metal weak moments that the real one lacks, so this one's may not be real."]}, "run_times": {"this_property": ["r²SCAN relaxation in a fixed cell, 7 runs (20 atoms, 256 k-points, spin-polarised): from 35 s (1 step) to 56 s (3 steps) on 16 vCPUs (Intel Xeon), summing to 5.0 min."]}}